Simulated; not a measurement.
{"fragment": "SiCl4", "formula": "SiCl4", "covered_by": "Si*, 15 in the cell, or 13.0 a nm²", "face": "NiSi₂(111)", "about": "Part of a network of reactions for the thermal atomic layer deposition of NiSi2 on itself. The slab was cut from the crystal at rev-vdW-DF2's lattice (a = 5.437 Å), and is 10.9 Å thick, with its lowest 50% of atoms held and Si outermost. In rev-vdW-DF2 it had the lowest surface energy of 18 endings of 9 low-index faces that aren't polar, each in its smallest cell, at chemical potentials midway between those of the film's equilibria with its two neighbouring solids. In rev-vdW-DF2's tests of this slab with Cl, CO and an adatom, a finer k-mesh than the energies' moved an energy of adsorption by up to 0.02 eV (2.5%), a wider cell (where the site was the same) by 0.009 eV (1.1%), and more held layers by 0.01 eV (1.2%), where the percentages are of those energies' mean size.", "method": "Plane-wave PAW DFT in our DFT code. rev-vdW-DF2 made the structures and vibrations, from starts that learned potentials proposed, and r²SCAN+rVV10, optB88-vdW and RPBE are single points on those structures. optB88-vdW is close kin to rev-vdW-DF2, so their agreement shows little. RPBE has no dispersion, so it binds large fragments too weakly, to the slab and to each other. A star marks what is adsorbed. Energies are electronic, with no zero-point energy unless they say so. PET-MAD ran with D3 dispersion. The slab is Ni36Si72, with its lowest 54 atoms held, in a cell of 1.15 nm² by 32.5 Å, with a dipole correction. Its k-mesh is 2×2 shifted for structures and 3×3 shifted for energies, which are extrapolated from a Gaussian smearing of 0.2 eV. Each energy had a search for lower electronic states. rev-vdW-DF2's also tested for a magnet, and the other methods have spin only where it found one. In a bond or a structure the slab's atoms are marked (s) and the layer's (l), and z is from the slab's highest atom under the layer alone. Atoms count as bonded within 1.22 times the sum of their covalent radii plus 0.1 Å, and hollows of different stacking aren't told apart. Wavenumbers are with the slab held still, so by the reduced mass the stretch of a bond to one of its atoms is too low, by up to about half where that atom is much the lighter. The layer is held still too, so the stretch of a heavy atom's bond to one of its light atoms can be several times too low. The layer serves as the surface. Its atoms stay near their places in the lowest arrangement found in which all touch the slab, and none of the slab's moves by over about 1.8 Å. Each energy is taken against that layer alone. Whatever the equation names is added to the whole layer. Whether such a layer would form, or last at a process's temperature, isn't tested here.", "the_layer_alone_in_rev-vdW-DF2": {"copies_by_their_bonds": {"Si to 1 Si": 7, "Si to 1 Ni and 3 Si": 5, "Si to 1 Ni and 2 Si": 3}, "contacts_of_bonding_length_between_copies": {"Si–Si": 20}}, "known_errors": ["Against 9 binding energies of H, O and small molecules on Ru, Rh and Ir, derived from measurements, the mean absolute error was 0.33 eV (29% of the mean size) in rev-vdW-DF2, 0.49 (43%) in r²SCAN+rVV10, 0.33 (29%) in optB88-vdW and 0.29 (25%) in RPBE. In rev-vdW-DF2, all of them were too strong. RPBE's error is mostly that of NH₃ and two alkanes, which it binds too weakly or not at all. In rev-vdW-DF2, 7 differences between them of over 0.2 eV (0.61 on average) were 25% off, and 100% had the right sign. So rev-vdW-DF2 missed our pass mark (0.2 eV and 25%, with differences under 50% off and 85% right in sign). Trends between faces are barely tested. No measured case had a halogen, a precursor or a large ligand, or was on Mo or a compound.", "That check is of clean faces. Among spectators only two values were checked, water's binding among O on Ru and CO's barrier to burning among O on Rh (with 0.44 of a layer, against the measured 0.5), and the mean absolute error was 0.18 eV (20% of the mean size) in rev-vdW-DF2, 0.33 (37%) in r²SCAN+rVV10, 0.18 (21%) in optB88-vdW and 0.27 (30%) in RPBE. These are too few for a pass.", "A lower arrangement may exist. A fragment that is no step's reactant has seldom had such a start.", "Of 161 random states and tops on covered faces, a search twice as long from another seed found one lower by over 0.1 eV for 29 (18%), by 1.12 eV at most, and only a higher one for 25. It found one for 1 of the 2 that had none.", "In 14 random cases with no spin in the narrower cells, VASP's r²SCAN+rVV10 gave the saddles' heights over their two ends within 0.008 eV of this program's on average (1.0% of their mean size), and 0.04 eV at worst."], "search": "The learned potential PET-MAD relaxed 112 starts, and then 96 changes to the lowest. The starts brought the free molecule down onto the layer, so a lower form may lie behind a barrier. Another learned potential relaxed the lowest again, with more starts. DFT relaxed 4 of the proposed structures.", "reaction": "SiCl4(g) → SiCl4*", "its_energy_eV": {"covered": {"rev-vdW-DF2": -0.47, "r²SCAN+rVV10": -0.46, "optB88-vdW": -0.6, "RPBE": 0.24, "range": "0.84 eV, 190% of their mean size (0.14 eV without RPBE)", "signs": "differ, but only by RPBE's"}, "clean": {"rev-vdW-DF2": -0.4, "r²SCAN+rVV10": -0.42, "optB88-vdW": -0.52, "RPBE": 0.23}}, "rise_from_the_clean_face_eV": {"rev-vdW-DF2": -0.06, "r²SCAN+rVV10": -0.04, "optB88-vdW": -0.08, "RPBE": 0.01, "range": "0.09 eV, of values near zero (0.04 eV without RPBE)", "signs": "too near zero to tell"}, "in_rev-vdW-DF2": {"bonded": "no bond to the slab", "bonded_on_the_clean_face": "no bond to the slab", "bonds_to_the_slab_Å": "none, and the nearest contact is 3.67 Å", "own_bonds_Å": {"Cl1–Si2": 2.04, "Si2–Cl3": 2.03, "Si2–Cl4": 2.04, "Si2–Cl5": 2.04}, "bader_charge_e": -0.06, "bader_charges_e": {"Cl1": -0.72, "Si2": 2.86, "Cl3": -0.72, "Cl4": -0.74, "Cl5": -0.74}, "work_function_eV": {"the_layer_alone": 4.69, "with_it": 4.63}, "wavenumbers_cm-1": "9 13 24 28 29 36 137 139 201 205 208 392 571 585 589", "structure_Å": "Cl1 0.00 0.00 6.84; Si2 -0.02 1.38 5.35; Cl3 -0.03 3.26 6.14; Cl4 -1.70 1.12 4.22; Cl5 1.64 1.14 4.19"}, "run_times": ["a search for a fragment's layers with the learned potential PET-MAD (129 atoms): 3,088 s on 16 vCPUs (AMD EPYC).", "anneals by molecular dynamics, and relaxations with a learned potential, and not DFT (123 atoms): 116 s on one shared H100.", "relaxations with a learned potential, and not DFT, 2 runs (123 to 128 atoms): 1 to 19 s each on one shared H100.", "rev-vdW-DF2 relaxation of a slab in our DFT code, 8 runs (123 to 128 atoms): 83 to 762 s each on 16 vCPUs (AMD EPYC, Intel Xeon).", "rev-vdW-DF2 single point on a slab in our DFT code, with a search for lower electronic states, 4 runs (123 to 128 atoms): 119 to 545 s each on 16 vCPUs (AMD EPYC, Intel Xeon).", "a search for a fragment's poses with the learned potential PET-MAD (128 atoms): 1,401 s on 16 vCPUs (Intel Xeon).", "r²SCAN+rVV10 single point on a slab in our DFT code, with a search for lower electronic states, 2 runs (123 to 128 atoms): 424 to 670 s each on 16 vCPUs (Intel Xeon).", "optB88-vdW single point on a slab in our DFT code, with a search for lower electronic states, 2 runs (123 to 128 atoms): 110 to 130 s each on 16 vCPUs (Intel Xeon).", "RPBE single point on a slab in our DFT code, with a search for lower electronic states, 2 runs (123 to 128 atoms): 68 to 114 s each on 16 vCPUs (Intel Xeon).", "rev-vdW-DF2 force constants of an adsorbate by finite differences in our DFT code (128 atoms): 1,495 s on 16 vCPUs (Intel Xeon)."]}